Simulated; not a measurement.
{"formula": "GdDyCCl2", "space_group": "P3m1", "property": "magnetic ground state among collinear orders", "method": {"name": "r²SCAN+rVV10", "program": "our DFT code", "known_error": "On compounds whose moments are Gd's in our tests, it told rightly whether a magnet has a net moment or is an antiferromagnet in 74 of 88, and gave a net moment to 14 of the 68 antiferromagnets. Its competing phases and elements may have used any of our builds. Put on one zero, their energies agreed within 0.13 meV per atom in nine of ten, but about one magnetic run in fifty ended in another state."}, "notes": ["The moments are spins alone, and a site's is that within a sphere whose radius is about 0.4 of its atom's shortest bond.", "Dy is calculated as trivalent, with its 4f electrons held in the core, so their moment and levels are left out. Its PAW file is pslibrary's, regenerated with an added f projector that was set by agreement with VASP.", "Dy is really divalent in salts such as its diiodide, but is held trivalent here. So this crystal may really lie above a mixture that holds Dy²⁺."], "caution": "Some of these results are doubtful; see the notes after them.", "values": {"magnetic_order_without_the_4f_moments_of_Dy": "ferromagnetic", "kind_of_order_is_decided_in_this_method": false, "net_moment_without_the_4f_moments_of_Dy_μB_per_formula_unit": 7.0, "magnetisation_without_the_4f_moments_of_Dy_T": 0.74, "site_moments_without_the_4f_moments_of_Dy_μB": {"Gd": 6.95, "C": -0.09}, "list_of_orders": [{"order": "parallel spins", "energy_meV_per_magnetic_atom": 0}, {"order": "spins opposed in none of the Gd–Gd pairs at 3.72 Å, none at 6.44 Å and all at 9.19 Å", "energy_meV_per_magnetic_atom": 0.0}, {"order": "spins opposed in 1/3 of the Gd–Gd pairs at 3.72 Å, 2/3 at 6.44 Å and none at 9.19 Å", "energy_meV_per_magnetic_atom": 0.6}, {"order": "spins opposed in 2/3 of the Gd–Gd pairs at 3.72 Å, 1/3 at 6.44 Å and none at 9.19 Å", "energy_meV_per_magnetic_atom": 1.2}]}, "structure": {"cell": {"a": 3.717, "c": 9.188}, "sites": [["Gd", "1a", 0, 0, 0], ["Dy", "1b", "1/3", "2/3", 0.2953], ["C", "1c", "2/3", "1/3", 0.1494], ["Cl", "1a", 0, 0, 0.482], ["Cl", "1b", "1/3", "2/3", 0.8076]], "relaxed_in": "r²SCAN+rVV10", "starting_structure": "a calculated one from the Open Quantum Materials Database"}, "ground_state": {"method": "r²SCAN+rVV10", "program": "our DFT code", "energy_above_hull_meV_per_atom": 9}, "notes_on_the_results": {"notes": ["By their coarse meshes of k-points, the list's energies can be several meV off.", "The magnetic order is undecided, since the lowest states are too close to rank with confidence. One of them has opposed spins and no net moment, and the values are for another.", "This is the lowest state found from six collinear starts. The list's distances and energies, per Gd, are from rougher runs with fewer k-points, on the structure relaxed from parallel spins. With the full k-points, and relaxed only where that promised a gain, the best other state lies within 0.1 meV per Gd of it. The gap depends on the order: in r²SCAN+rVV10 and on the same k-points, another state, with opposed spins and no net moment, has a gap that is 0.06 eV wider. In the rougher runs, an opposed order at +1.2 meV per Gd has a gap in r²SCAN+rVV10 that is 0.18 eV wider than parallel spins'. The list leaves out further states, from +1.3 up.", "At its size, the gap in r²SCAN+rVV10 is typically 20 to 40% too narrow, by our tests, and can be under half the real one."]}}